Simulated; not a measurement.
{"formula": "P4ON6", "space_group": "Pnnm", "property": "point defect", "of": {"defect": "S on O's site"}, "method": {"name": "r²SCAN supercell at one k-point, searched from several starting structures in PBEsol, corrected for its size, and set against HSE06's band edges", "program": "VASP 6.6.1, with our DFT code for the band edges and the permittivity, and pydefect 0.10.1 for the correction", "known_error": "This sort of defect wasn't checked systematically, but donors' levels deeper than 0.1 eV were 0.4 eV from measured ones on average, and anion vacancies' 0.6 eV; formation energies were 0.5 eV off for Schottky and Frenkel pairs, nearly all in halides, and a like calculation of neutral oxygen vacancies was 0.8 eV off."}, "notes": ["Charges from +2 to −4 were calculated, in a supercell of 88 atoms whose images lie 11.5 Å apart. There, at one mean-value k-point, away from Γ, VASP relaxed 21 defect structures with PBEsol, and then, with r²SCAN, the best at each charge that the defect held. A relaxation stops, often at its first step in the second functional, once it is predicted to gain under 4 meV more in the first or 8 meV in the second, and that gain is counted. One that runs out of steps may have up to 50 meV left. The size correction (after Kumagai and Oba) uses a static permittivity of 6.0 to 7.6 by axis.", "An electron that might trap itself beside it wasn't sought. Only the nearest neighbours are listed, so longer bonds may be left out.", "The remaining notes are on the crystal's structure and ground state.", "The gap in r²SCAN is typically 20 to 30% too narrow, by our tests."], "caution": "Some of these results are doubtful; see the notes after them.", "values": {"stable_charges": null, "transition_levels": null, "formation_energy_with_fermi_level_at_valence_band_top_eV": null, "formation_energy_with_fermi_level_in_mid_gap_eV": null}, "structure": {"cell": {"a": 6.115, "b": 6.859, "c": 6.839}, "sites": [["P", "4e", 0, 0, 0.1859], ["P", "4g", 0.2057, 0.36, 0], ["O", "2c", 0, 0.5, 0], ["N", "4g", 0.1021, 0.137, 0], ["N", "8h", 0.1754, 0.8795, 0.2986]], "relaxed_in": "r²SCAN", "starting_structure": "a calculated one from the Materials Project"}, "ground_state": {"method": "r²SCAN", "program": "our DFT code", "energy_above_hull_meV_per_atom": 0, "magnetic_order": "none"}, "notes_on_the_results": {"notes": ["The band edges are HSE06's, by our DFT code, 6.0 eV apart. Aligned by the mean electrostatic potential, HSE06's valence-band top lies 0.65 eV below r²SCAN's, and its conduction-band bottom 0.26 eV above r²SCAN's, whose gap is 5.11 eV with the supercell's settings. Unless it is said below, a deep level stays put while those edges move, so its depth changes by that edge's shift.", "The defect's levels aren't settled, since at a charge of −4 the whole cell rearranged. Started from the same rearrangement, the perfect supercell gains nothing that matters in PBEsol, so the rearrangement is the defect's own, and reaches too far for this cell.", "The study goes on without counting those runs of the defect, so none of the numbers below is settled. As the Fermi level rises through the gap, the defect's charge goes from +1 to 0, then −2, then −4. (+1/0) lies 0.78 eV above the valence-band top and 5.24 eV below the conduction-band bottom: its hole traps itself on a single S (one with 2 P neighbours). That comes from the closed shell's own orbital, counted from the band edge, which avoids the self-interaction that spreads such a carrier. This level moves with that edge, so HSE06's shift is no part of its depth. (0/−2) lies 4.06 eV above the valence-band top and 1.96 eV below the conduction-band bottom. It takes more than one electron at once (negative U), and there the charge −1 lies 0.60 eV higher. (−2/−4) lies 5.63 eV above the valence-band top and 0.39 eV below the conduction-band bottom. It takes more than one electron at once (negative U), and there the charge −3 lies 0.23 eV higher.", "At a charge of 0, it has 2 P at 2.06 Å, where O had 2 P at 1.58 Å, and lies 1.1 Å off the site. At a charge of −2, it has 2 P at 2.06 to 2.12 Å, where O had 2 P at 1.58 Å (of which 1 P is now 2.84 Å away), and lies 1.9 Å off the site, and one N atom has moved 1.7 Å away from the defect's site. At a charge of −4, it has 2 P at 2.06 to 2.30 Å, where O had 2 P at 1.58 Å (of which 1 P is now 3.85 Å away), and lies 1.6 Å off the site, and one P atom has moved 1.2 Å away from the defect's site. At a charge of +1 the defect has the trapped hole. 62% of its orbital is on one S, with 14% in all on two N nearby. The S's 2 bonds to P, of 2.06 Å, lengthen by 0.07 Å. Farther out, two N at 3.17 Å move most, by 0.19 Å inwards.", "Formation energy, not settled: 1.51 eV with the Fermi level in mid-gap (0.74 eV at the valence-band top and −3.18 eV at the conduction-band bottom), with chemical potentials, counted from the elements at 0 K, of −0.39 eV for S and −3.17 eV for O, in equilibrium with elemental P, solid PON from the Materials Project and solid P₄S₃ from the Materials Project. By these energies the crystal can't form from N₂ and O₂ at 1000 K and 1 bar (−1.03 eV for N and −1.10 eV for O), so the growth that needs the least of those gases is taken, whether or not it is the best. Where the energy is below zero, the defect would form until it had moved the Fermi level.", "At a charge of +1 the defect can capture an electron from the conduction-band bottom, which frees 5.24 eV. Its luminescence isn't settled, since its levels aren't, so these numbers are only for information. The atoms then move, by 2.1 amu^½ Å in mass-weighted distance, and give 0.73 eV to phonons, so the emission peaks at 4.51 eV. Of that relaxation, 0.28 eV is the correction for the cell's size, mostly for the ions' polarisation beyond it. The motion and its forces are only those within the cell. By the forces that set off that motion, the phonons' mean energy is 94 meV, and so the Huang–Rhys factor is 7.8. That makes the band 0.62 eV wide at half its height in the cold, and 0.64 eV at 300 K. The two states' parabolas cross 6.9 eV up, which is the classical barrier to capture without light. Any error in HSE06's gap passes into these energies.", "At a charge of −4 at least one starting structure didn't settle, or rearranged the whole cell, and is left out.", "These further numbers aren't settled. Another state at a charge of −4 isn't counted, since the whole cell rearranged. If it is counted, then by r²SCAN's own states, at +2, +1, 0, −1, −2, −3 and −4, without the trapped one, (−2/−4) lies 0.73 eV below the conduction-band bottom."]}, "run_times": {"this_property": ["Our DFT code, r²SCAN single point (22 atoms, 36 k-points): 8 s on 4 vCPUs (AMD EPYC).", "Our DFT code, HSE06 single point with band energies (22 atoms, 3×3×3 k-mesh, bands at 7 k-points): 84 s on 16 vCPUs (AMD EPYC).", "Our DFT code, r²SCAN single point with band energies (22 atoms, 90 k-points, bands at 4 k-points): 13 s on 4 vCPUs (AMD EPYC).", "Our DFT code, r²SCAN DFPT Γ-point phonons, permittivity and Born charges with their ground state (22 atoms, 36 k-points, further k-points of its own for the field's response): 30 s on 16 vCPUs (AMD EPYC).", "pydefect, finite-size charge corrections, 27 runs: 2 to 4 s each on 4 vCPUs (AMD EPYC), summing to 62 s.", "Its runs, timed or not, include those on the perfect crystal, and any on an element, but not those behind its hull of competing phases."]}}